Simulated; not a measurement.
{"material": "amorphous SiO₂/largely crystalline HfO₂ with an oxide layer of 75% Sc and 25% V", "family": "dipole layers between amorphous silica and largely crystalline hafnia", "design": {"dopant": "V", "codopant": "Sc", "share": 75}, "added_cations_1e14_per_cm2": {"Sc": 5.44, "V": 1.81}, "method": "Learned potentials made this structure. NEP89 quenched the two films, and PET-MAD relaxed them, and then, with every mass set to 25 u, melted the middle of the stack at 5000 K, held it at 3200 K for 4.5 ps, cooled it to 1400 K in 9 ps and then to 100 K, and relaxed it. r²SCAN at 500 eV (PAW, Γ point, dipole correction) then relaxed it for up to 12 steps, towards 0.12 eV/Å. Atoms tagged 0 stayed where the potentials put them, and those tagged 2 moved as one body. The undoped stacks' and crystalline oxides' values were calculated beforehand in the DFT code, with the same PAW files. A threshold shift is the vacuum step of a blank, which is the same stack with a layer of HfO₂, less this stack's.", "check_against_measurements": "This method missed its check: for six elements, differences between mean shifts were 0.32 V off, where 0.25 was allowed and predicting no change gives 0.44. That supports a large change's direction, and not its size. The other quantities are unchecked. Measured with Sc alone, in other stacks: −0.05 V for a whole film of its oxide, with fixed charge taken out (Adachi et al., ECS Transactions 11(4), 157, 2007). No measured shift was compared for V.", "limits": "There is no silicon channel, gate metal or fixed charge, and the layer was put at the interface by hand. The potentials have no explicit long-range electrostatics. PET-MAD's energies favour large dipoles more than r²SCAN's do, so it probably exaggerates differences between layers. The slab's free faces can set its gap. The melt's height is fixed by an assumed volume for each oxide, which the added thickness mostly repeats.", "note": "This is one small glass. Its step scatters from glass to glass by 0.6 to 1.2 V, depending on the layer, so only the mean of many is a prediction. A state's shares are as the DFT code divides it among the atoms, and another division would give other shares.", "zero_of_the_shifts": "The blank only adds HfO₂ to HfO₂, which should shift nothing, yet its vacuum step lies 0.26 ± 0.05 V from that of the stack with no layer, for an unknown cause. So the zero of these shifts is unsure by about that much, and those from the blank were mostly more negative than the measured ones. This layer's mean shift is negative from the blank and positive from the stack with no layer, so the calculation doesn't show which way it moves a threshold.", "threshold_shift_of_all_cells_V": {"mean": -0.195, "standard_error": 0.083, "cells": 126, "mean_from_the_stack_with_no_layer": 0.074}, "r2SCAN": {"vacuum_step_hafnia_less_silica_eV": -0.37, "slab_gap_eV": 2.257, "highest_filled_state_shares": {"Si": 0.0, "O": 0.95, "Hf": 0.05, "V": 0.0, "Sc": 0.0}, "lowest_empty_state_shares": {"Si": 0.01, "O": 0.28, "Hf": 0.01, "V": 0.68, "Sc": 0.03}, "threshold_shift_V": -1.651, "largest_force_left_eV_per_angstrom": 0.503, "dopants": {"Sc": {"effective_coordination_number": 4.37, "oxygen_bond_angstrom": 2.029, "share_of_its_oxygens_on_Si": 0.22, "share_of_its_oxygens_on_Hf": 0.65}, "V": {"effective_coordination_number": 3.76, "oxygen_bond_angstrom": 1.709, "share_of_its_oxygens_on_Si": 0.25, "share_of_its_oxygens_on_Hf": 0.25}}, "Si_O_Si_bridges": 45, "oxygens_on_one_Si": 6, "O_O_bonds": 0}, "structure_from_the_learned_potentials": {"cell_angstrom": [10.5, 10.5, 29.0], "elements": "Si O O Si O O Si O O O O O O O O O O O Si Si O Si O O O O Si Si O O Si O O Si Si O Si O Si Si O O O O Si Si O O O O O O O Si Si O O O Si Si Si O O Si O O O Si O O O Si O Hf Hf O Hf O O O Hf O O Hf O O O O O O Hf Hf Hf O O O O Hf O Hf Hf O O Hf Hf O O Hf O Hf Hf O Hf O Hf O Hf O O O O O Hf O O Hf O O O Hf O O O O O O O O O O O Hf O Hf V O O O O O O O Sc Sc Sc O O Sc Sc V O O Sc O O O", "tags": "1101100101110010011011110110010001000101000001111001001000110110100010101112221221122122211212112222111212211222211211112211221211212112212211121111111111111111111111", "positions_angstrom": [[4.381, 9.798, 11.489], [3.542, 6.829, 9.706], [6.627, 9.704, 5.44], [10.039, 0.776, 11.173], [7.586, 6.288, 12.263], [6.718, 4.893, 7.633], [4.509, 2.993, 8.347], [5.893, 2.895, 9.174], [7.6, 8.615, 7.731], [0.712, 0.942, 12.396], [1.333, 5.769, 14.684], [7.474, 9.516, 10.318], [5.556, 5.339, 5.296], [1.045, 4.351, 5.957], [4.276, 9.813, 9.885], [8.348, 3.036, 8.297], [1.243, 9.675, 5.57], [7.384, 4.713, 10.228], [0.993, 6.147, 11.301], [0.204, 8.68, 6.347], [4.171, 8.239, 11.906], [7.369, 9.96, 11.868], [3.201, 0.27, 12.014], [0.969, 7.452, 10.291], [4.457, 6.346, 7.416], [8.65, 0.524, 12.018], [3.86, 6.748, 11.286], [7.862, 9.688, 6.516], [9.864, 2.401, 6.26], [0.685, 4.713, 10.522], [4.021, 10.445, 8.456], [7.293, 3.114, 5.848], [2.915, 6.08, 5.323], [0.815, 3.178, 9.934], [3.371, 5.82, 8.478], [4.822, 3.277, 6.767], [7.117, 3.914, 8.877], [9.122, 7.702, 9.575], [1.555, 5.878, 6.212], [6.704, 5.983, 10.992], [3.652, 4.265, 8.896], [3.831, 10.454, 5.336], [1.917, 5.953, 7.794], [3.85, 1.557, 8.546], [6.113, 4.17, 6.295], [2.276, 1.589, 12.074], [5.144, 5.779, 11.485], [0.684, 8.404, 14.413], [5.805, 10.402, 12.02], [1.891, 1.73, 6.189], [5.171, 9.845, 7.474], [2.067, 2.411, 10.69], [8.015, 0.734, 7.005], [0.844, 2.901, 6.693], [0.287, 6.827, 14.161], [9.223, 9.119, 5.838], [2.683, 10.059, 7.621], [0.941, 3.118, 8.307], [0.014, 8.511, 9.508], [7.631, 8.249, 9.304], [2.395, 0.167, 6.134], [2.508, 6.113, 11.921], [7.656, 8.97, 13.141], [8.362, 2.306, 6.826], [10.445, 9.947, 10.335], [4.749, 7.971, 5.417], [0.517, 7.113, 5.955], [4.431, 6.442, 5.802], [6.587, 7.149, 9.835], [0.293, 8.938, 7.954], [10.073, 2.172, 10.371], [5.069, 9.499, 5.875], [9.561, 0.898, 15.441], [6.25, 2.173, 19.523], [8.085, 10.478, 17.354], [3.704, 9.135, 21.884], [4.822, 7.387, 22.173], [6.187, 0.384, 23.646], [2.193, 3.784, 19.951], [3.703, 5.64, 21.885], [4.82, 0.386, 22.171], [0.037, 2.373, 17.785], [8.004, 1.65, 18.526], [7.485, 9.129, 23.274], [3.704, 2.138, 21.883], [0.003, 7.286, 19.99], [8.955, 5.633, 21.885], [6.231, 2.13, 21.687], [8.629, 0.38, 23.696], [6.97, 0.836, 15.883], [9.193, 7.232, 17.214], [2.237, 9.134, 23.278], [0.931, 5.488, 19.601], [3.38, 3.887, 23.697], [2.526, 5.705, 18.475], [3.877, 9.713, 17.199], [8.629, 3.878, 23.695], [4.819, 3.888, 22.171], [8.634, 7.381, 23.702], [7.482, 2.129, 23.272], [1.641, 1.644, 16.697], [9.255, 9.004, 18.207], [2.582, 1.777, 18.462], [2.234, 2.136, 23.273], [2.166, 8.931, 16.401], [0.938, 3.886, 23.647], [8.956, 9.129, 21.884], [0.661, 9.126, 19.32], [5.681, 2.451, 14.067], [10.073, 7.381, 22.176], [10.069, 3.881, 22.172], [0.985, 9.124, 21.694], [7.484, 5.63, 23.274], [6.302, 9.982, 18.04], [4.545, 9.242, 19.151], [3.386, 7.388, 23.704], [0.966, 2.17, 19.635], [7.684, 6.422, 18.227], [4.976, 3.884, 20.024], [1.811, 0.141, 15.186], [6.233, 9.127, 21.69], [6.192, 7.381, 23.647], [3.529, 3.784, 18.423], [10.164, 3.822, 19.987], [6.188, 3.884, 23.645], [2.234, 5.636, 23.277], [0.019, 0.398, 20.068], [0.981, 2.13, 21.689], [7.4, 3.959, 19.383], [8.917, 3.656, 18.075], [6.232, 5.631, 21.689], [3.234, 7.166, 16.123], [0.982, 5.63, 21.691], [8.166, 3.751, 16.286], [10.238, 5.354, 17.8], [3.38, 0.387, 23.696], [8.954, 2.128, 21.881], [5.546, 9.108, 14.964], [0.943, 7.38, 23.652], [0.938, 0.386, 23.646], [4.953, 0.49, 20.068], [6.198, 5.68, 19.374], [5.16, 7.419, 19.875], [10.07, 0.38, 22.172], [4.154, 2.895, 14.424], [2.846, 2.584, 13.19], [5.06, 5.242, 17.75], [8.015, 8.668, 16.018], [6.534, 6.636, 14.872], [9.385, 6.58, 15.035], [1.116, 10.279, 17.574], [0.768, 7.637, 17.177], [1.678, 5.698, 16.595], [0.151, 10.358, 14.232], [5.165, 0.692, 16.639], [3.663, 1.817, 15.698], [4.245, 4.522, 14.913], [8.036, 2.318, 14.94], [8.105, 5.361, 13.892], [6.925, 8.346, 14.686], [2.605, 8.817, 19.273], [2.214, 3.704, 16.779], [4.844, 6.085, 15.967], [8.419, 3.558, 13.518], [5.129, 2.328, 17.903], [10.488, 6.453, 12.563]]}, "structure_after_r2SCAN": {"cell_angstrom": [10.5, 10.5, 29.0], "elements": "Si O O Si O O Si O O O O O O O O O O O Si Si O Si O O O O Si Si O O Si O O Si Si O Si O Si Si O O O O Si Si O O O O O O O Si Si O O O Si Si Si O O Si O O O Si O O O Si O Hf Hf O Hf O O O Hf O O Hf O O O O O O Hf Hf Hf O O O O Hf O Hf Hf O O Hf Hf O O Hf O Hf Hf O Hf O Hf O Hf O O O O O Hf O O Hf O O O Hf O O O O O O O O O O O Hf O Hf V O O O O O O O Sc Sc Sc O O Sc Sc V O O Sc O O O", "tags": "1101100101110010011011110110010001000101000001111001001000110110100010101112221221122122211212112222111212211222211211112211221211212112212211121111111111111111111111", "positions_angstrom": [[4.378, 9.782, 11.467], [3.552, 6.835, 9.694], [6.627, 9.704, 5.44], [10.01, 0.79, 11.098], [7.5, 6.17, 12.399], [6.718, 4.893, 7.633], [4.509, 2.993, 8.347], [5.895, 2.893, 9.164], [7.6, 8.615, 7.731], [0.728, 0.887, 12.252], [1.045, 5.591, 14.49], [7.483, 9.566, 10.229], [5.556, 5.339, 5.296], [1.045, 4.351, 5.957], [4.249, 9.773, 9.865], [8.348, 3.036, 8.297], [1.243, 9.675, 5.57], [7.376, 4.721, 10.223], [0.983, 6.167, 11.231], [0.204, 8.68, 6.347], [4.146, 8.234, 11.91], [7.374, 9.982, 11.787], [3.215, 0.282, 11.979], [1.013, 7.468, 10.21], [4.457, 6.346, 7.416], [8.618, 0.579, 11.929], [3.847, 6.742, 11.279], [7.862, 9.688, 6.516], [9.864, 2.401, 6.26], [0.691, 4.726, 10.465], [4.021, 10.445, 8.456], [7.293, 3.114, 5.848], [2.915, 6.08, 5.323], [0.813, 3.193, 9.916], [3.371, 5.82, 8.478], [4.822, 3.277, 6.767], [7.117, 3.914, 8.877], [9.126, 7.687, 9.568], [1.555, 5.878, 6.212], [6.702, 5.956, 11.056], [3.652, 4.265, 8.896], [3.831, 10.454, 5.336], [1.917, 5.953, 7.794], [3.85, 1.557, 8.546], [6.113, 4.17, 6.295], [2.256, 1.576, 11.985], [5.114, 5.759, 11.469], [0.571, 8.287, 14.29], [5.808, 10.381, 11.952], [1.891, 1.73, 6.189], [5.171, 9.845, 7.474], [2.078, 2.407, 10.612], [8.015, 0.734, 7.005], [0.844, 2.901, 6.693], [0.098, 6.756, 13.998], [9.223, 9.119, 5.838], [2.683, 10.059, 7.621], [0.941, 3.118, 8.307], [0.008, 8.507, 9.491], [7.634, 8.24, 9.306], [2.395, 0.167, 6.134], [2.48, 6.118, 11.886], [7.716, 8.944, 12.996], [8.362, 2.306, 6.826], [10.405, 9.949, 10.279], [4.749, 7.971, 5.417], [0.517, 7.113, 5.955], [4.431, 6.442, 5.802], [6.615, 7.16, 9.921], [0.293, 8.938, 7.954], [10.061, 2.198, 10.33], [5.069, 9.499, 5.875], [10.213, 1.326, 15.024], [6.099, 2.158, 19.302], [8.03, 10.442, 17.439], [3.581, 9.088, 21.627], [4.698, 7.339, 21.916], [6.063, 0.336, 23.388], [2.048, 3.712, 19.681], [3.579, 5.593, 21.628], [4.696, 0.338, 21.913], [-0.172, 2.354, 17.54], [7.906, 1.642, 18.498], [7.362, 9.082, 23.017], [3.581, 2.09, 21.626], [-0.088, 7.227, 19.764], [8.831, 5.585, 21.628], [6.107, 2.082, 21.43], [8.506, 0.332, 23.439], [7.278, 0.867, 15.826], [9.109, 7.183, 17.048], [2.113, 9.086, 23.021], [0.845, 5.432, 19.366], [3.257, 3.84, 23.44], [2.427, 5.625, 18.227], [3.964, 9.679, 16.929], [8.506, 3.831, 23.438], [4.696, 3.841, 21.914], [8.51, 7.334, 23.445], [7.358, 2.081, 23.014], [1.433, 1.586, 16.343], [9.125, 8.892, 18.154], [2.383, 1.725, 18.18], [2.11, 2.088, 23.016], [2.182, 8.863, 16.406], [0.814, 3.839, 23.39], [8.832, 9.082, 21.627], [0.528, 9.06, 19.082], [5.449, 1.999, 13.935], [9.95, 7.334, 21.919], [9.946, 3.833, 21.914], [0.861, 9.077, 21.437], [7.361, 5.583, 23.017], [6.242, 9.939, 17.87], [4.479, 9.23, 18.896], [3.262, 7.341, 23.447], [0.807, 2.113, 19.35], [7.552, 6.375, 18.0], [4.814, 3.828, 19.765], [1.984, -0.078, 15.016], [6.109, 9.08, 21.433], [6.069, 7.334, 23.39], [3.387, 3.669, 18.147], [10.022, 3.801, 19.74], [6.064, 3.837, 23.388], [2.11, 5.589, 23.02], [-0.12, 0.338, 19.802], [0.857, 2.082, 21.432], [7.24, 3.948, 19.159], [8.793, 3.688, 17.904], [6.108, 5.584, 21.432], [3.064, 7.062, 15.874], [0.858, 5.582, 21.434], [8.094, 3.87, 16.056], [10.127, 5.311, 17.586], [3.256, 0.34, 23.438], [8.83, 2.081, 21.624], [5.692, 9.349, 14.802], [0.819, 7.333, 23.395], [0.815, 0.338, 23.389], [4.793, 0.462, 19.819], [6.044, 5.636, 19.131], [5.016, 7.388, 19.616], [9.946, 0.333, 21.915], [4.071, 2.782, 14.307], [2.686, 2.581, 13.145], [4.933, 5.163, 17.517], [8.086, 8.767, 15.87], [6.423, 6.778, 14.884], [9.193, 6.57, 14.884], [0.868, 10.255, 17.271], [0.642, 7.583, 17.055], [1.534, 5.625, 16.369], [0.371, 10.24, 14.04], [5.228, 0.664, 16.258], [3.542, 1.775, 15.608], [4.475, 4.419, 14.68], [8.378, 2.288, 14.85], [7.84, 5.176, 14.082], [6.984, 8.416, 14.579], [2.492, 8.783, 18.738], [2.085, 3.66, 16.488], [4.723, 6.051, 15.776], [8.26, 3.469, 13.406], [5.055, 2.236, 17.632], [10.401, 6.525, 12.376]]}, "run_times": ["melt and quench of 2 cells with the learned potential PET-MAD, 64 runs (166 atoms): 2,687 to 6,491 s each on 4 vCPUs (AMD EPYC, Intel Xeon).", "r²SCAN relaxation, 128 runs (166 atoms): 112 to 1,077 s each on 16 vCPUs (AMD EPYC, Intel Xeon).", "HSE06 single point, 4 runs (166 atoms): 555 to 1,062 s each on 16 vCPUs (AMD EPYC, Intel Xeon)."]}